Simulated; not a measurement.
{"material": "amorphous SiO₂/largely crystalline HfO₂ with an oxide layer of 50% Lu and 50% V", "family": "dipole layers between amorphous silica and largely crystalline hafnia", "design": {"dopant": "V", "codopant": "Lu", "share": 50}, "added_cations_1e14_per_cm2": {"Lu": 3.63, "V": 3.63}, "method": "Learned potentials made this structure. NEP89 quenched the two films, and PET-MAD relaxed them, and then, with every mass set to 25 u, melted the middle of the stack at 5000 K, held it at 3200 K for 4.5 ps, cooled it to 1400 K in 9 ps and then to 100 K, and relaxed it. r²SCAN at 500 eV (PAW, Γ point, dipole correction) then relaxed it for up to 12 steps, towards 0.12 eV/Å. Atoms tagged 0 stayed where the potentials put them, and those tagged 2 moved as one body. The undoped stacks' and crystalline oxides' values were calculated beforehand in the DFT code, with the same PAW files. A threshold shift is the vacuum step of a blank, which is the same stack with a layer of HfO₂, less this stack's.", "check_against_measurements": "This method missed its check: for six elements, differences between mean shifts were 0.32 V off, where 0.25 was allowed and predicting no change gives 0.44. That supports a large change's direction, and not its size. The other quantities are unchecked. No measured shift was compared for Lu. No measured shift was compared for V.", "limits": "There is no silicon channel, gate metal or fixed charge, and the layer was put at the interface by hand. The potentials have no explicit long-range electrostatics. PET-MAD's energies favour large dipoles more than r²SCAN's do, so it probably exaggerates differences between layers. The slab's free faces can set its gap. The melt's height is fixed by an assumed volume for each oxide, which the added thickness mostly repeats.", "note": "This is one small glass. Its step scatters from glass to glass by 0.6 to 1.2 V, depending on the layer, so only the mean of many is a prediction. A state's shares are as the DFT code divides it among the atoms, and another division would give other shares.", "zero_of_the_shifts": "The blank only adds HfO₂ to HfO₂, which should shift nothing, yet its vacuum step lies 0.26 ± 0.05 V from that of the stack with no layer, for an unknown cause. So the zero of these shifts is unsure by about that much, and those from the blank were mostly more negative than the measured ones. This layer's mean shift is negative from the blank and positive from the stack with no layer, so the calculation doesn't show which way it moves a threshold.", "threshold_shift_of_all_cells_V": {"mean": -0.132, "standard_error": 0.076, "cells": 128, "mean_from_the_stack_with_no_layer": 0.132}, "r2SCAN": {"vacuum_step_hafnia_less_silica_eV": -1.595, "slab_gap_eV": 2.5, "highest_filled_state_shares": {"Si": 0.01, "O": 0.93, "Hf": 0.02, "V": 0.0, "Lu": 0.03}, "lowest_empty_state_shares": {"Si": 0.0, "O": 0.28, "Hf": 0.02, "V": 0.69, "Lu": 0.02}, "threshold_shift_V": -0.005, "largest_force_left_eV_per_angstrom": 0.096, "dopants": {"Lu": {"effective_coordination_number": 4.67, "oxygen_bond_angstrom": 2.159, "share_of_its_oxygens_on_Si": 0.53, "share_of_its_oxygens_on_Hf": 0.37}, "V": {"effective_coordination_number": 3.95, "oxygen_bond_angstrom": 1.723, "share_of_its_oxygens_on_Si": 0.12, "share_of_its_oxygens_on_Hf": 0.62}}, "Si_O_Si_bridges": 42, "oxygens_on_one_Si": 12, "O_O_bonds": 0}, "structure_from_the_learned_potentials": {"cell_angstrom": [10.5, 10.5, 29.0], "elements": "Si Si Si Si O Si O O O O O O O O Si O Si O O O O Si Si O Si O Si Si O Si O Si O O Si O O Si Si O Si O O O Si O Si O O O O O O O O Si O O O Si O O O O O O Si O O O Si O O O O Hf Hf Hf O O Hf O Hf O Hf O O Hf O O Hf Hf O O Hf Hf O O Hf Hf O O O O Hf O O Hf O Hf O O Hf O O O O O O O Hf O O O O Hf Hf O O O O O Hf Hf O O O O O O O O Hf Hf O V O O O O Lu O Lu V O O Lu O O Lu O O O V O O O V", "tags": "101101010100101010011001100100000010100100011100110111110010110101011110122222222111122111122121111111221112212121212212111211212211122212122222111111111111111111111111", "positions_angstrom": [[7.193, 9.899, 10.526], [0.029, 0.477, 6.034], [3.882, 1.209, 10.904], [1.235, 1.099, 9.618], [0.359, 4.674, 5.395], [9.82, 3.414, 10.548], [9.82, 3.483, 7.417], [7.716, 0.937, 14.547], [0.684, 6.24, 7.605], [6.381, 8.658, 11.208], [0.181, 1.954, 5.383], [3.672, 9.9, 7.686], [0.188, 7.173, 9.897], [10.15, 7.222, 5.406], [4.432, 3.945, 9.335], [7.643, 7.976, 5.484], [10.386, 5.9, 8.966], [6.54, 6.491, 7.282], [8.519, 3.264, 5.114], [6.22, 10.302, 9.221], [0.466, 2.641, 19.578], [5.299, 6.483, 8.294], [2.772, 0.63, 7.085], [8.848, 6.398, 14.62], [8.409, 0.187, 13.273], [7.267, 3.893, 7.336], [9.726, 9.904, 8.555], [3.32, 5.533, 11.591], [4.418, 3.445, 7.786], [9.18, 8.419, 5.911], [9.658, 9.838, 5.235], [4.358, 3.107, 6.215], [4.987, 6.878, 5.203], [2.139, 1.494, 8.313], [0.715, 7.253, 11.423], [1.559, 10.446, 6.243], [5.066, 8.357, 13.572], [0.732, 6.16, 5.975], [6.57, 6.749, 5.694], [5.051, 7.981, 8.909], [3.713, 6.039, 5.866], [9.44, 8.628, 7.53], [3.912, 6.239, 7.47], [4.554, 2.485, 10.123], [4.749, 9.578, 8.947], [4.35, 6.817, 11.548], [8.556, 4.02, 8.291], [9.779, 0.637, 7.479], [3.708, 4.467, 12.723], [1.182, 8.714, 11.776], [2.232, 6.563, 5.473], [0.047, 2.02, 10.153], [5.534, 5.201, 9.3], [8.284, 9.028, 13.626], [8.413, 3.261, 9.687], [3.927, 8.769, 14.689], [7.074, 5.351, 5.043], [8.817, 5.601, 8.614], [9.789, 6.876, 12.265], [9.993, 3.36, 5.806], [0.267, 4.564, 9.834], [2.196, 1.193, 10.968], [3.708, 4.437, 5.518], [0.653, 10.106, 9.328], [3.584, 1.677, 6.126], [1.817, 6.14, 11.803], [7.146, 3.866, 5.712], [3.244, 4.721, 10.137], [3.995, 10.223, 10.239], [8.62, 9.76, 9.731], [5.646, 7.578, 12.226], [5.812, 2.971, 5.482], [9.393, 5.146, 18.233], [0.791, 6.635, 23.904], [7.794, 6.634, 23.897], [4.294, 0.016, 22.426], [6.043, 2.68, 23.527], [7.793, 0.018, 22.428], [6.043, 4.151, 22.134], [9.545, 6.679, 21.941], [9.542, 2.68, 23.533], [4.56, 0.174, 20.195], [4.315, 9.826, 18.284], [5.934, 3.07, 18.396], [1.225, 9.512, 18.733], [6.044, 6.678, 21.941], [9.544, 4.151, 22.143], [4.363, 4.294, 18.702], [0.907, 5.434, 20.332], [4.353, 5.709, 20.285], [7.092, 1.346, 16.42], [7.794, 5.266, 22.424], [7.789, 3.828, 23.954], [0.575, 7.726, 19.398], [0.794, 5.268, 22.429], [7.82, 3.973, 18.474], [7.713, 9.693, 16.748], [8.092, 7.801, 19.087], [1.301, 7.288, 15.937], [2.248, 1.9, 19.806], [8.438, 1.948, 17.876], [1.433, 5.24, 16.028], [2.54, 1.431, 21.944], [2.542, 9.404, 22.143], [9.373, 1.412, 19.736], [3.181, 7.31, 15.131], [4.317, 4.599, 16.329], [0.791, 0.018, 22.429], [6.045, 1.428, 21.944], [6.275, 6.852, 19.806], [2.539, 6.682, 21.946], [6.099, 5.549, 18.289], [4.293, 5.266, 22.425], [2.592, 0.548, 18.326], [4.295, 6.633, 23.899], [1.897, 8.743, 17.025], [9.542, 9.402, 22.138], [4.294, 3.826, 23.952], [9.75, 10.145, 18.425], [6.044, 9.4, 22.137], [6.086, 1.542, 19.836], [7.682, 0.268, 20.297], [7.782, 5.495, 20.293], [0.793, 1.385, 23.904], [9.982, 0.465, 13.141], [9.656, 6.319, 19.737], [2.543, 2.68, 23.529], [3.16, 6.08, 18.076], [7.792, 9.076, 23.954], [0.79, 9.078, 23.955], [0.846, 0.256, 20.338], [2.623, 3.333, 17.929], [2.438, 6.753, 19.826], [2.542, 7.93, 23.531], [4.294, 9.075, 23.953], [0.793, 3.828, 23.957], [9.812, 7.905, 16.893], [7.793, 1.385, 23.903], [2.951, 8.652, 19.499], [4.292, 1.384, 23.898], [2.543, 4.152, 22.14], [9.542, 1.431, 21.947], [6.044, 7.928, 23.527], [9.542, 7.929, 23.527], [5.349, 8.09, 18.559], [9.382, 7.705, 13.773], [6.789, 6.492, 12.499], [7.568, 0.343, 11.835], [6.293, 5.882, 15.588], [5.488, 2.394, 15.646], [1.448, 10.403, 12.804], [2.871, 9.852, 14.213], [4.798, 6.888, 16.753], [2.613, 4.021, 16.322], [6.407, 3.915, 13.836], [4.622, 9.07, 16.178], [8.098, 5.067, 13.024], [9.412, 3.789, 12.03], [0.403, 8.188, 14.397], [4.346, 2.801, 13.75], [7.626, 3.641, 16.297], [4.252, 1.245, 12.445], [7.904, 2.836, 20.13], [6.205, 4.188, 15.519], [5.845, 0.571, 17.956], [2.577, 2.883, 15.128], [4.06, 2.865, 20.07], [8.74, 8.867, 17.746]]}, "structure_after_r2SCAN": {"cell_angstrom": [10.5, 10.5, 29.0], "elements": "Si Si Si Si O Si O O O O O O O O Si O Si O O O O Si Si O Si O Si Si O Si O Si O O Si O O Si Si O Si O O O Si O Si O O O O O O O O Si O O O Si O O O O O O Si O O O Si O O O O Hf Hf Hf O O Hf O Hf O Hf O O Hf O O Hf Hf O O Hf Hf O O Hf Hf O O O O Hf O O Hf O Hf O O Hf O O O O O O O Hf O O O O Hf Hf O O O O O Hf Hf O O O O O O O O Hf Hf O V O O O O Lu O Lu V O O Lu O O Lu O O O V O O O V", "tags": "101101010100101010011001100100000010100100011100110111110010110101011110122222222111122111122121111111221112212121212212111211212211122212122222111111111111111111111111", "positions_angstrom": [[7.208, 9.876, 10.466], [0.029, 0.477, 6.034], [3.898, 1.207, 10.87], [1.23, 1.089, 9.608], [0.359, 4.674, 5.395], [9.847, 3.411, 10.54], [9.82, 3.483, 7.417], [7.99, 0.946, 14.407], [0.684, 6.24, 7.605], [6.481, 8.578, 11.099], [0.181, 1.954, 5.383], [3.672, 9.9, 7.686], [0.283, 7.16, 9.871], [10.15, 7.222, 5.406], [4.47, 3.933, 9.326], [7.643, 7.976, 5.484], [10.393, 5.894, 8.959], [6.54, 6.491, 7.282], [8.519, 3.264, 5.114], [6.235, 10.287, 9.171], [0.98, 2.576, 19.414], [5.299, 6.483, 8.294], [2.772, 0.63, 7.085], [9.166, 6.482, 14.61], [8.554, 0.156, 13.107], [7.267, 3.893, 7.336], [9.726, 9.904, 8.555], [3.424, 5.486, 11.599], [4.418, 3.445, 7.786], [9.18, 8.419, 5.911], [9.658, 9.838, 5.235], [4.358, 3.107, 6.215], [4.987, 6.878, 5.203], [2.139, 1.494, 8.313], [0.898, 7.258, 11.356], [1.559, 10.446, 6.243], [5.325, 8.361, 13.469], [0.732, 6.16, 5.975], [6.57, 6.749, 5.694], [5.034, 7.974, 8.908], [3.713, 6.039, 5.866], [9.44, 8.628, 7.53], [3.912, 6.239, 7.47], [4.608, 2.47, 10.115], [4.755, 9.568, 8.928], [4.475, 6.748, 11.548], [8.556, 4.02, 8.291], [9.779, 0.637, 7.479], [3.822, 4.416, 12.723], [1.488, 8.689, 11.642], [2.232, 6.563, 5.473], [0.048, 2.014, 10.129], [5.558, 5.192, 9.283], [8.404, 9.021, 13.53], [8.426, 3.277, 9.701], [4.201, 8.726, 14.596], [7.074, 5.351, 5.043], [8.817, 5.601, 8.614], [9.973, 6.967, 12.224], [9.993, 3.36, 5.806], [0.282, 4.56, 9.82], [2.223, 1.196, 10.926], [3.708, 4.437, 5.518], [0.658, 10.096, 9.319], [3.584, 1.677, 6.126], [1.925, 6.101, 11.82], [7.146, 3.866, 5.712], [3.29, 4.69, 10.149], [4.036, 10.216, 10.235], [8.641, 9.746, 9.721], [5.804, 7.51, 12.144], [5.812, 2.971, 5.482], [9.889, 5.096, 18.012], [1.318, 6.573, 23.7], [8.322, 6.572, 23.693], [4.821, -0.046, 22.223], [6.57, 2.618, 23.323], [8.321, -0.045, 22.224], [6.571, 4.089, 21.93], [10.073, 6.617, 21.738], [10.07, 2.618, 23.33], [5.068, 0.095, 20.03], [4.824, 9.741, 18.124], [6.442, 2.98, 18.165], [1.719, 9.451, 18.553], [6.572, 6.616, 21.738], [10.072, 4.089, 21.939], [4.871, 4.207, 18.53], [1.41, 5.368, 20.125], [4.875, 5.625, 20.091], [7.508, 1.332, 16.291], [8.321, 5.203, 22.22], [8.317, 3.766, 23.75], [1.079, 7.667, 19.227], [1.321, 5.205, 22.226], [8.319, 3.927, 18.242], [8.17, 9.669, 16.601], [8.575, 7.762, 18.957], [1.595, 7.288, 15.702], [2.764, 1.827, 19.612], [8.955, 1.919, 17.654], [1.764, 5.257, 15.984], [3.068, 1.369, 21.741], [3.07, 9.342, 21.939], [9.877, 1.374, 19.523], [3.51, 7.235, 14.984], [4.673, 4.52, 16.121], [1.319, -0.044, 22.226], [6.573, 1.366, 21.74], [6.78, 6.763, 19.597], [3.067, 6.62, 21.742], [6.599, 5.464, 18.073], [4.821, 5.204, 22.222], [3.106, 0.468, 18.136], [4.822, 6.57, 23.696], [2.232, 8.675, 16.809], [10.07, 9.34, 21.934], [4.822, 3.763, 23.749], [10.25, 10.102, 18.23], [6.572, 9.338, 21.934], [6.584, 1.489, 19.653], [8.202, 0.216, 20.094], [8.295, 5.421, 20.081], [1.32, 1.323, 23.701], [10.123, 0.38, 12.881], [10.166, 6.255, 19.532], [3.071, 2.617, 23.326], [3.662, 5.963, 17.91], [8.319, 9.014, 23.751], [1.318, 9.015, 23.751], [1.369, 0.197, 20.144], [3.064, 3.306, 17.86], [2.934, 6.678, 19.633], [3.07, 7.868, 23.327], [4.821, 9.012, 23.75], [1.321, 3.766, 23.753], [10.195, 7.833, 16.755], [8.321, 1.323, 23.7], [3.446, 8.566, 19.27], [4.82, 1.321, 23.695], [3.071, 4.09, 21.937], [10.07, 1.369, 21.744], [6.571, 7.866, 23.323], [10.07, 7.867, 23.324], [5.846, 7.991, 18.356], [9.604, 7.798, 13.714], [6.958, 6.441, 12.423], [7.577, 0.329, 11.772], [6.661, 5.748, 15.345], [5.802, 2.306, 15.56], [1.65, 10.337, 12.778], [3.108, 9.792, 14.194], [5.214, 6.803, 16.549], [2.943, 4.039, 16.272], [6.602, 3.785, 13.661], [4.956, 8.999, 16.057], [8.285, 5.102, 13.098], [9.506, 3.781, 12.041], [0.646, 8.348, 14.247], [4.523, 2.751, 13.709], [8.015, 3.548, 16.044], [4.227, 1.202, 12.424], [8.406, 2.79, 19.906], [6.514, 4.041, 15.353], [6.337, 0.497, 17.807], [2.812, 2.866, 15.123], [4.615, 2.772, 19.892], [9.182, 8.846, 17.616]]}, "run_times": ["melt and quench of 2 cells with the learned potential PET-MAD, 64 runs (168 atoms): 2,407 to 5,410 s each on 4 vCPUs (AMD EPYC, Intel Xeon).", "r²SCAN relaxation, 128 runs (168 atoms): 108 to 1,601 s each on 16 vCPUs (AMD EPYC, Intel Xeon).", "HSE06 single point, 4 runs (168 atoms): 664 to 1,218 s each on 16 vCPUs (AMD EPYC, Intel Xeon)."]}